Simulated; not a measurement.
{"formula": "CoNiCuSi", "space_group": "F-43m", "property": "optical response and colour of a metal", "method": {"name": "r²SCAN", "program": "dft", "known_error": "In our tests on 21 metals, its reflectance near 633 nm missed the measured one by 4 percentage points in the median, but by 19 to 28 in copper, TiN and AuAl₂, and in an earlier test by 38 in VN."}, "notes": ["The spectrum is that of independent particles, without local fields or spin–orbit coupling. The free electrons' damping isn't calculated, but taken as 0.1 eV. The transitions between bands are smeared by 0.1 eV, and their lifetimes, which would smooth peaks and dips, are left out.", "A reflectance is a flat surface's at normal incidence, and the colour is that of its mirror reflection in daylight. They and ε are means over polarisations. The film is free-standing and has that mean ε, and the sunlight is AM1.5G. The sphere is far smaller than the wavelength, and a value for a range is a mean over photon energy.", "The lowest plasmon is taken as the first energy at which ε₁ rises through zero with an ε₂ under 2, or under 5 if that zero is sharp. The strongest peak of energy loss can lie far higher. Over 8 eV ε₁ often grazes zero, so the plasmon can be many eV wide, and another zero could have counted. Its energy hasn't been tested against measurement.", "The remaining notes are on the crystal's structure and ground state.", "r²SCAN puts the magnetic metals Cr, Fe and Co too low in energy beside many of their compounds, so one that has been made can seem unstable, most of all where that element is among its competing phases.", "r²SCAN can give a metal moments that are too large, or that the real one lacks, and can choose the wrong order."], "caution": "Some of these results are doubtful; see the notes after them.", "structure": {"cell": {"a": 5.563}, "sites": [["Co", "4a", 0, 0, 0], ["Ni", "4b", 0.5, 0.5, 0.5], ["Cu", "4c", 0.25, 0.25, 0.25], ["Si", "4d", 0.75, 0.75, 0.75]], "relaxed_in": "r²SCAN", "starting_structure": "a calculated one from the Open Quantum Materials Database"}, "values": {"unscreened_plasma_energy_of_free_electrons_eV": 5.02, "polarisation_of_plasmon_and_onset": "in the direction in which the crystal conducts best", "lowest_plasmon_eV": 18.65, "interband_onset_eV": null, "reflectance_percent": {"450 nm": 44, "550 nm": 53, "633 nm": 60, "650 nm": 61}, "permittivity_at_633_nm": {"ε1": -7.2, "ε2": 15}, "interband_ε2": {"0.5 eV": 32, "0.75 eV": 23, "1 eV": 28, "1.25 eV": 32, "1.5 eV": 28, "2 eV": 14, "3 eV": 8.6, "5 eV": 7.2}, "plasmonic_quality_−ε1/ε2_at_633_nm": 0.49, "colour_CIELAB": {"L*": 78, "a*": 0, "b*": 9, "C*": 9}, "sunlight_absorbed_by_an_opaque_piece_percent": 40, "daylight_through_a_10_nm_film_percent": 32, "width_of_hyperbolic_range_eV": null, "absorption_of_a_small_sphere_in_water_um2_per_um3": {"400 to 700 nm": 23, "700 to 1350 nm": 5.0}, "mean_interband_ε2_from_800_to_2500_nm": 28}, "ground_state": {"method": "r²SCAN", "program": "dft", "energy_above_hull_meV_per_atom": 55, "magnetic_order": "antiferromagnetic"}, "notes_on_the_results": {"notes": ["The free electrons' plasma energy is 5.02 eV (5.5 along a, 5.5 along b and 3.9 along c). The plasmon is given for light polarised in the direction in which the crystal conducts best. That polarisation's ε₁ first rises through zero at 2.92 eV, but with an ε₂ of 8.5 that is too damped to count as a plasmon. The lowest zero that is sharp, or has little loss, is the plasmon at 18.65 eV.", "Up to 8 eV, the mean ε₂ of the transitions between bands has local peaks of 32 at 1.2 eV, 9.0 at 4.4 eV and 9.1 at 5.8 eV. For light polarised in the direction in which the crystal conducts best, the ε₂ of the transitions between bands is already over 1 at 0.3 eV, the lowest energy that is looked at, so no onset is given. A clear window, in which it stays under 1 just above the plasmon, is looked for only where the plasmon lies under 5 eV.", "At 633 nm, by axis, ε is −12 + 18i along c, −5.0 + 13i along a and −5.0 + 13i along b. Depending on the polarisation, the reflectance runs from 56 to 67%, a contrast of 11 points.", "Between 0.5 and 5 eV, a small sphere of it in water absorbs with its most prominent peak at 3.29 eV, where its cross-section for each volume is 36 μm² per μm³ and ε is −0.17 + 6.7i for the polarisation that absorbs most. The sphere's plasmon needs ε₁ near −3.5 and a small ε₂.", "From 0.86 eV to 1.40 eV, ε₁ is negative for one polarisation and positive for another, and that is the widest of several such stretches. But to count as hyperbolic it has to be larger in size than ε₂ in both, and no such range is 0.05 eV wide. Within that stretch it comes nearest at 1.04 eV, where ε is −7.3 + 30i at 3° from a and 7.2 + 36i along c.", "r²SCAN puts the filled d bands of Cu too high, so any transitions from them begin too low, in a true metal by some tenths of an eV. These are the figures of the magnetic order that is given, and can change much with that order. The plasma energy and colour can be far off if the moments are false. Its magnetic order, with its orbitals, has less symmetry than the structure, and so adds to any difference between polarisations. Domains, or warmth, would average that part out.", "The order of its spins splits polarisations that the structure makes alike, so its contrast between polarisations and any hyperbolic range may owe something to that order, and aren't given as values.", "The remaining notes are on the crystal's structure and ground state.", "In its magnetic order, a distortion strains the crystal by up to 0.2%, which is averaged out in the structure that is given."]}, "run_times": {"this_property": ["r²SCAN single point with independent-particle optics (8 atoms, 972 k-points, 486-point k-mesh for the optics, 110 bands, k·p interpolation between the k-points, spin-polarised): 2.2 min on 4 vCPUs (AMD EPYC)."]}}